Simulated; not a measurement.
{"formula": "ZrTiO4", "space_group": "P2/c", "property": "Seebeck coefficient against doping and temperature", "of": {"carriers": "holes"}, "method": {"name": "Boltzmann equation at a constant relaxation time, on HSE06's bands with spin–orbit coupling, as our own script fitted them to its levels and r²SCAN's", "program": "The DFT code and BoltzTraP2 26.3.1"}, "notes": ["BoltzTraP2 interpolated the bands from 351 k-points that symmetry leaves distinct, and misses further points near the edges by about 1 meV.", "Each mass is that of one parabolic band with as many holes and the same conductivity or Seebeck coefficient.", "The values without an axis are for grains of all orientations side by side. In so low a symmetry the axes are the conductivity's principal ones, which are found anew at each doping and temperature.", "While one sign of carrier conducts, the coefficient depends on how the relaxation time changes with energy, and not on its length. The second set of values has scattering in proportion to the density of states, which in doped crystals missed measurements by more, nearly always falling short, and sometimes had the wrong sign.", "Doping only moves the Fermi level in the static crystal's bands, which is crude at 10²¹ per cm³. Phonon drag and polarons are left out, and whether the crystal can be so doped or so heated isn't calculated.", "The remaining notes are on the crystal's structure and ground state.", "In a wide-gap oxide of Ti, V, Nb, Ta, Mo or W, the gap in r²SCAN is typically 0 to 15% below the measured edge of absorption, by our tests."], "caution": "Some of these results are doubtful; see the notes after them.", "values": {"net_doping_per_cm3": [1e+18, 1e+19, 1e+20, 1e+21], "seebeck_coefficient_microvolt_per_K": {"300 K": [670, 472, 280, 123], "600 K": [797, 599, 403, 222], "900 K": [866, 668, 470, 279]}, "seebeck_coefficient_with_scattering_by_density_of_states_microvolt_per_K": {"300 K": [580, 383, 198, 47], "600 K": [697, 499, 303, 126], "900 K": [774, 576, 379, 194]}, "seebeck_coefficient_by_axis_microvolt_per_K": {"best conducting": {"300 K": [673, 475, 280, 114], "600 K": [788, 590, 393, 212], "900 K": [860, 662, 464, 274]}, "second": {"300 K": [666, 468, 278, 122], "600 K": [787, 589, 392, 210], "900 K": [852, 654, 457, 266]}, "third": {"300 K": [672, 474, 284, 147], "600 K": [837, 639, 443, 264], "900 K": [897, 699, 501, 306]}}, "conductivity_over_relaxation_time_1e18_per_ohm_m_s": {"300 K": [0.012, 0.12, 1.2, 10], "600 K": [0.0094, 0.094, 0.93, 8.6], "900 K": [0.0079, 0.079, 0.78, 7.5]}, "conductivity_over_relaxation_time_by_axis_1e18_per_ohm_m_s": {"best conducting": {"300 K": [0.016, 0.16, 1.6, 14], "600 K": [0.012, 0.12, 1.2, 11], "900 K": [0.0094, 0.094, 0.94, 8.9]}, "second": {"300 K": [0.015, 0.15, 1.4, 13], "600 K": [0.011, 0.11, 1.1, 9.8], "900 K": [0.0085, 0.085, 0.85, 8.0]}, "third": {"300 K": [0.0061, 0.061, 0.6, 5.3], "600 K": [0.0057, 0.057, 0.57, 5.6], "900 K": [0.0057, 0.057, 0.57, 5.6]}}, "fermi_level_below_the_valence_band_top_eV": {"300 K": [-0.13, -0.07, 0.0, 0.08], "600 K": [-0.33, -0.21, -0.09, 0.04], "900 K": [-0.57, -0.39, -0.21, -0.02]}, "conductivity_mass_in_electron_masses": {"300 K": [2.3, 2.3, 2.4, 2.7], "600 K": [3.0, 3.0, 3.0, 3.3], "900 K": [3.6, 3.6, 3.6, 3.7]}, "seebeck_mass_in_electron_masses": {"300 K": [3.9, 3.9, 4.0, 4.6], "600 K": [5.3, 5.3, 5.3, 5.8], "900 K": [6.0, 6.0, 6.0, 6.2]}, "highest_power_factor_over_relaxation_time_1e10_W_per_m_K2_s": {"300 K": 16, "600 K": 43, "900 K": 59}, "doping_at_that_power_factor_per_cm3": {"300 K": 1e+21, "600 K": 1e+21, "900 K": 1e+21}, "seebeck_coefficient_at_that_power_factor_microvolt_per_K": {"300 K": 123, "600 K": 222, "900 K": 279}, "gap_of_these_bands_eV": 4.74}, "structure": {"cell": {"a": 4.901, "b": 5.186, "c": 5.047, "beta": 97.34}, "sites": [["Zr", "2e", 0, 0.237, 0.25], ["Ti", "2f", 0.5, 0.6948, 0.25], ["O", "4g", 0.239, 0.0776, 0.5915], ["O", "4g", 0.2558, 0.4355, 0.9941]], "relaxed_in": "r²SCAN", "starting_structure": "a calculated one from the Alexandria database"}, "ground_state": {"method": "r²SCAN", "program": "dft", "energy_above_hull_meV_per_atom": 5, "magnetic_order": "none"}, "notes_on_the_results": {"notes": ["The bands are r²SCAN's, corrected by a fit to HSE06's own levels at 63 k-points. Near the edges the fit misses a point that is left out of it by about 6 meV, on average.", "The bands have a gap of 4.74 eV, against a gap of 3.48 eV in r²SCAN with spin–orbit coupling.", "Within 0.3 eV of their top, the valence bands have maxima at Γ (one valley), at Γ (one valley, 0.02 eV lower), at the zone-boundary point k = (0.5, 0, 0) (one valley, 0.13 eV lower), at a point near k = (0.42, 0, −0.04) (2 valleys, 0.19 eV lower) and further off at other points. Here k is in the reciprocal axes of the conventional cell. Valleys with a barrier of under 15 meV between them count as one.", "The highest power factor is sought among the dopings of 10¹⁷ to 10²¹ per cm³ that give the coefficient the carriers' own sign, and leave the Fermi level within 0.5 eV of the gap. At 300, 600 and 900 K it is still rising at one of those limits."], "on_the_method": {"known_error": "In our only tests with gaps over 1 eV in r²SCAN, on three oxides and TiCoSb, whose gaps reach 2.2 eV, it fell short of all 14 measured coefficients, typically by a third."}}, "run_times": {"this_property": ["r²SCAN+SOC single point with band energies, 7 runs (12 atoms, 90 k-points): from 8 s (bands at 11 k-points) to 23 s (bands at 112 k-points) on 16 vCPUs (AMD EPYC), summing to 1.7 min.", "Gaussian-process model of a hybrid's correction to the bands, 4 runs: 2 to 3 s each on 4 vCPUs (AMD EPYC), summing to 9 s.", "HSE06+SOC single point with band energies, 3 runs (12 atoms, 36 k-points, light settings): from 78 s (bands at 15 k-points) to 85 s (bands at 19 k-points) on 16 vCPUs (AMD EPYC), summing to 4.0 min.", "BoltzTraP2, band interpolation and Boltzmann transport (12 atoms, 13 bands, 351 irreducible k-points): 11 s on 4 vCPUs (AMD EPYC).", "BoltzTraP2, band interpolation and search for valleys (12 atoms, 13 bands, 351 irreducible k-points): 5 s on 4 vCPUs (AMD EPYC).", "Together these used 94 vCPU-minutes."]}}